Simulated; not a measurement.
{"formula": "Pu2ClF6", "space_group": "Immm", "property": "Bader charges", "method": {"name": "r²SCAN+U (U = 1 eV on Pu), with Bader's analysis of the density", "program": "our DFT code", "known_error": "In our tests on over 100 crystals, our DFT code's and VASP's mean charges of an element differed by 0.01 e in the median, and by about 0.3 e at most, in perchlorates, where our DFT code's match a calculation with all the electrons."}, "notes": ["A Bader charge is not an oxidation state: in a salt it's usually smaller, and in an alloy it also counts how the atoms share the space.", "Our own script averages the atoms' charges, and gives any maximum of the density on a bond between two like atoms of a non-metal or metalloid to those atoms.", "Electrons between the atoms, as in an electride, count as an atom's unless the density has a maximum there.", "The values leave out spin–orbit coupling.", "The remaining notes are on the crystal's structure and ground state.", "r²SCAN+U can choose the wrong magnetic order, or give one to a crystal that really has none."], "caution": "The crystal's structure or ground state is in some doubt; see the notes after the results.", "structure": {"cell": {"a": 4.11, "b": 7.22, "c": 9.284}, "sites": [["Pu", "4i", 0, 0, 0.2919], ["Cl", "2a", 0, 0, 0], ["F", "4h", 0, 0.1682, 0.5], ["F", "8l", 0, 0.3328, 0.2164]], "relaxed_in": "r²SCAN+U (U = 1 eV on Pu)", "starting_structure": "a calculated one from the Alexandria database"}, "values": {"mean_charges_e": {"Pu": 2.59, "Cl": -0.64, "F": -0.76}, "mean_basin_volumes_Å3": {"Pu": 16.1, "Cl": 27.8, "F": 12.9}}, "ground_state": {"method": "r²SCAN+U", "program": "our DFT code", "energy_above_hull_meV_per_atom": 25, "magnetic_order": "ferromagnetic", "kind_of_order_is_decided_in_this_method": false}, "notes_on_the_results": {"notes": ["The remaining notes are on the crystal's structure and ground state.", "The ground state's moments on plutonium are the spins alone, without the orbital moments that spin–orbit coupling brings. The real moments on plutonium, and their order, may be quite different, or they may vanish.", "The magnetic order is undecided, since the lowest states are too close to rank with confidence.", "An order of the f orbitals shifts atoms by up to 0.05 Å, which is averaged out in the structure that is given.", "The crystal comes out as a metal with its U, which suits insulators: a U favours moments, and an order of charges or orbitals that would open a gap can be missed."]}, "run_times": {"this_property": ["Our DFT code, r²SCAN+U single point with Bader charges (9 atoms, 720 k-points, spin-polarised): 55 s on 16 vCPUs (AMD EPYC)."]}}